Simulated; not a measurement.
{"formula": "NaAg2AuCl8", "space_group": "P2/m", "property": "band gap", "method": {"name": "HSE06, without phonons or spin–orbit coupling, but for the values that name the coupling", "program": "dft", "known_error": "We have no test on such magnets, and in our tests on 44 magnetic insulators of 3d metals HSE06 missed the measured gap by 0.7 eV on average."}, "notes": ["Whether the gap is direct is judged in the zone of the magnetic cell, which is twice as large as the crystal's primitive cell and folds its bands.", "That is with the moments along c, and is only an estimate, since a magnet's band edges may be other states in the two methods.", "The remaining notes are on the crystal's structure and ground state.", "r²SCAN+rVV10 can choose the wrong magnetic order, or give one to a crystal that really has none."], "caution": "The crystal's structure or ground state is in some doubt; see the notes after the results.", "values": {"band_gap_eV": 1.62, "gap_type": "indirect", "least_direct_gap_eV": 1.69, "band_gap_with_spin_orbit_eV": 1.62, "sizes_of_the_largest_moments_within_atomic_spheres_μB": {"Ag": 0.41, "Cl": 0.27}}, "structure": {"cell": {"a": 6.005, "b": 7.329, "c": 6.901, "beta": 91.05}, "sites": [["Na", "1a", 0, 0, 0], ["Ag", "2l", 0.5, 0.253, 0.5], ["Au", "1b", 0, 0.5, 0], ["Cl", "2m", 0.279, 0, 0.6379], ["Cl", "2n", 0.2673, 0.5, 0.6231], ["Cl", "4o", 0.2367, 0.2803, 0.1286]], "relaxed_in": "r²SCAN+rVV10", "starting_structure": "a calculated one from the Alexandria database"}, "ground_state": {"method": "r²SCAN+rVV10", "program": "dft", "energy_above_hull_meV_per_atom": 32, "band_gap_eV": 0.63, "band_gap_with_spin_orbit_eV": 0.63, "magnetic_order": "antiferromagnetic"}, "notes_on_the_results": {"notes": ["Spin–orbit coupling doesn't change the gap in r²SCAN+rVV10 on this structure, and so is taken not to change HSE06's.", "The remaining notes are on the crystal's structure and ground state.", "The crystal's strongest bonds, judged by their lengths, formed layers before its relaxation, and now form a three-dimensional network."]}, "run_times": {"this_property": ["HSE06 single point with band energies (24 atoms, 12 k-points, bands at 6 k-points, spin-polarised): 58 s on 16 vCPUs (Intel Xeon)."]}}